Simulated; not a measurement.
{"formula": "Nb3Si", "space_group": "P4_2/n", "property": "vacancy", "of": {"defect": "Si vacancy", "charge": 0}, "method": {"name": "r²SCAN supercell, relaxed in a fixed cell", "program": "dft", "known_error": "In 25 pure metals the vacancy's energy was 0.3 eV from the measured one on average and up to 1.1 eV off; no alloy or metallic compound was checked, and of magnetic compounds only two oxides, whose O vacancies were 0.3 and 0.9 eV too high."}, "notes": ["It is in a supercell of 64 atoms that repeats every 10.4 Å.", "In the compound the chemical potential of Si is at most its element's, and wherever it is lower, the vacancy costs less by as much."], "structure": {"origin_choice": 2, "cell": {"a": 10.227, "c": 5.206}, "sites": [["Nb", "8g", 0.0363, 0.5602, 0.2351], ["Nb", "8g", 0.1042, 0.2335, 0.0239], ["Nb", "8g", 0.153, 0.6652, 0.7157], ["Si", "8g", 0.0444, 0.2216, 0.5303]], "relaxed_in": "r²SCAN", "starting_structure": "a measured one from the Crystallography Open Database"}, "values": {"formation_energy_with_its_atom_put_in_its_element_eV": 4.23, "the_same_with_no_atom_moved_eV": 4.48, "element_as": "Si (space group Fd-3m)", "change_of_net_moment_muB": 0.0}, "ground_state": {"method": "r²SCAN", "program": "dft", "energy_above_hull_meV_per_atom": 11, "magnetic_order": "none"}, "notes_on_the_results": {"notes": ["Relaxing moves the nearest atoms: 9 Nb by between 0.19 Å inwards and 0.08 Å outwards.", "A learned potential (PET-OMat) gave DFT its first guess, and found no other low minimum by pushing the atoms around this vacancy."]}, "run_times": {"this_property": ["The learned potential PET-OMat, relaxations of a supercell with a vacancy (63 atoms, 1 defect position): 25 s on 16 vCPUs (AMD EPYC).", "r²SCAN relaxation in a fixed cell, 2 runs (3×3×3 k-mesh): 86 s (64 atoms, 4 steps) and 2.0 min (63 atoms, 5 steps) on 16 vCPUs (AMD EPYC).", "r²SCAN single point, 6 runs: from 10 s (32 atoms, 54 k-points) to 5.0 min (63 atoms, 160 k-points) on 16 vCPUs (AMD EPYC), summing to 14 min.", "Together these used 4.7 vCPU-hours.", "Its runs, timed or not, include those on the perfect crystal, but not any shared ones behind its element's energy."]}}